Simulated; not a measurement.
{"formula": "Ca2Ni3RuSi4", "space_group": "P-4m2", "property": "relaxed structure and formation energy", "method": {"name": "r²SCAN", "program": "dft", "known_error": "On alloys and other crystals with few anions or none in our tests, it missed measured formation enthalpies by 0.05 eV per atom and volumes by 1.5% on average. Its competing phases and elements may have used any of our builds. Put on one zero, their energies agreed within 0.13 meV per atom in nine of ten, but about one magnetic run in fifty ended in another state."}, "notes": ["A learned potential took the relaxation's first steps, and DFT finished it. No distortion of lower symmetry was looked for, except any that an order of spins or orbitals brings, so the crystal may be unstable against one.", "The hull is built from a list of measured and predicted phases of these elements, in the same method. Most of those were relaxed by a learned potential and then loosely by DFT, which in a few left the potential's cell as it was.", "In our tests the cohesive energies of 22 transition metals missed by 0.4 eV per atom on average, and a compound carries its elements' errors in proportion.", "The states at the Fermi level are averaged over about 0.1 eV.", "A label such as Ni1 counts that element's sites, in the structure's order.", "The formation energy is relative to fcc Ca, ferromagnetic fcc Ni, hcp Ru and diamond Si.", "Our list of phases has no other structure of this formula, so none was compared."], "structure": {"cell": {"a": 3.951, "c": 9.795}, "sites": [["Ca", "2g", 0, 0.5, 0.2565], ["Ni", "1a", 0, 0, 0], ["Ni", "2g", 0, 0.5, 0.6256], ["Ru", "1b", 0.5, 0.5, 0], ["Si", "1c", 0.5, 0.5, 0.5], ["Si", "1d", 0, 0, 0.5], ["Si", "2g", 0, 0.5, 0.8701]], "relaxed_in": "r²SCAN", "before_relaxation": {"source": "a calculated one from the Alexandria database", "space_group": "P-4m2", "cell": {"a": 3.974, "c": 9.881}, "sites": [["Ca", "2g", 0, 0.5, 0.2573], ["Ni", "1a", 0, 0, 0], ["Ni", "2g", 0, 0.5, 0.6264], ["Ru", "1b", 0.5, 0.5, 0], ["Si", "1c", 0.5, 0.5, 0.5], ["Si", "1d", 0, 0, 0.5], ["Si", "2g", 0, 0.5, 0.8692]]}}, "values": {"formation_energy_eV_per_atom": -0.682, "energy_above_hull_meV_per_atom": 11, "cohesive_energy_eV_per_atom": 4.99, "band_gap_eV": 0.0, "states_at_fermi_level_per_eV_per_atom": 0.42, "unenhanced_sommerfeld_coefficient_mJ_per_K2_per_mol_of_atoms": 0.99, "density_g_per_cm3": 5.1, "volume_Å3_per_atom": 15.29, "magnetic_order": "none", "dimensions_of_bonding": 3, "is_polar": false, "nearest_neighbours_Å": {"Ni–Si": 2.33, "Ru–Si": 2.35, "Ca–Ni": 3.02}, "neighbours": {"Ca": "6 Ni (4 at 3.02 and 2 at 3.20 Å), 8 Si (4 at 3.06 and 4 at 3.10 Å) and 2 Ru at 3.20 Å", "Ni1": "4 Si at 2.35 Å, 4 Ru at 2.79 Å and 4 Ca at 3.20 Å", "Ni2": "5 Si (4 at 2.33 and 1 at 2.40 Å) and 4 Ca at 3.02 Å", "Ru": "4 Si at 2.35 Å, 4 Ni at 2.79 Å and 4 Ca at 3.20 Å", "Si1 and Si2": "4 Ni at 2.33 Å, 4 Si at 2.79 Å and 4 Ca at 3.10 Å [distorted cuboctahedron]", "Si3": "3 Ni (2 at 2.35 and 1 at 2.40 Å), 2 Ru at 2.35 Å and 4 Ca at 3.06 Å"}, "shortest_distances_of_other_pairs_Å": {"Ni–Ni": 3.72, "Ca–Ca": 3.95, "Ru–Ru": 3.95}, "lowest_mixture_of_other_formulas": [{"formula": "CaNi2Si2", "space_group": "I4/mmm", "share_of_atoms": 0.5, "formation_energy_eV_per_atom": -0.653, "structure_is_from": "the Materials Project"}, {"formula": "CaNiRuSi2", "space_group": "I-4m2", "share_of_atoms": 0.5, "formation_energy_eV_per_atom": -0.733, "structure_is_from": "Alexandria"}], "energy_above_that_mixture_meV_per_atom": 11}, "notes_on_the_results": {"notes": ["The relaxed crystal is itself among the listed phases, one from Alexandria.", "No lower state came from starting with parallel or opposed spins."]}, "run_times": {"relaxation_and_ground_state": ["The learned potential PET-OMat, first guess at the structure, which DFT may not use (10 atoms): 6 s on 4 vCPUs (Intel Xeon).", "r²SCAN single point, 4 runs (10 atoms): from 12 s (200 k-points, light settings) to 25 s (588 k-points) on 4 vCPUs (AMD EPYC), summing to 73 s.", "r²SCAN relaxation (10 atoms, 256 k-points, 4 steps): 25 s on 4 vCPUs (AMD EPYC).", "r²SCAN single point, 6 runs (light settings): from 11 s (10 atoms, 256 k-points) to 38 s (20 atoms, 100 k-points, spin-polarised) on 4 vCPUs (AMD EPYC), summing to 2.4 min.", "r²SCAN single point, 2 runs (20 atoms, spin-polarised, light settings): 18 s (100 k-points) and 24 s (128 k-points) on 16 vCPUs (AMD EPYC).", "r²SCAN single point with band energies (10 atoms, 294 k-points, bands at 156 k-points): 13 s on 16 vCPUs (AMD EPYC).", "Together these used 31 vCPU-minutes."]}}